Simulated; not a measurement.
{"formula": "SrMg5Pd2", "space_group": "Immm", "property": "electric field gradients and quadrupole couplings", "method": {"name": "r²SCAN", "program": "our DFT code", "known_error": "In our tests on 74 crystals, 83 quadrupole couplings of various elements lay typically 10% from the measured ones, and within 25% four times in five, though small ones can be far off."}, "notes": ["The gradients are for atoms at rest. Vzz is the tensor's principal value of largest size. A coupling is the size of eQVzz/h, for the isotope's tabulated quadrupole moment Q (Stone, IAEA, INDC(NDS)-0833, 2021). A site's number counts its element's sites in the structure's order.", "The gradient at Pd is what is left of large parts that cancel. In our repeats of gradients over 0.3 × 10²¹ V/m² that passed our other checks, our DFT code's and VASP's sizes differed by over a quarter at 3 of 36 sites of Pd and 12 of 55 of Pt."], "caution": "Some of these results are doubtful; see the notes after them.", "values": {"sites": {"Sr": {"Vzz_1e21_V_per_m2": 5.99, "asymmetry": 0.09, "isotope": "87Sr", "quadrupole_coupling_size_MHz": 44.1, "highest_NQR_line_MHz": 7.35}, "Mg1": {"Vzz_1e21_V_per_m2": -2.29, "asymmetry": 0.17, "Vzz_axis": "along c (towards a neighbouring Pd)", "isotope": "25Mg", "quadrupole_coupling_size_MHz": 11.0, "highest_NQR_line_MHz": 3.28}, "Mg2": {"Vzz_1e21_V_per_m2": 1.09, "asymmetry": 0.7, "Vzz_axis": "along c", "isotope": "25Mg", "quadrupole_coupling_size_MHz": 5.24, "highest_NQR_line_MHz": 1.46}, "Pd": {"Vzz_1e21_V_per_m2": -1.81, "asymmetry": 0.27, "isotope": "105Pd", "quadrupole_coupling_size_MHz": 28.8, "highest_NQR_line_MHz": 8.53}}}, "structure": {"cell": {"a": 4.338, "b": 8.17, "c": 10.343}, "sites": [["Sr", "2a", 0, 0, 0], ["Mg", "2d", 0.5, 0, 0.5], ["Mg", "8l", 0, 0.1841, 0.3348], ["Pd", "4j", 0.5, 0, 0.2485]], "relaxed_in": "r²SCAN", "starting_structure": "a calculated one from the Alexandria database"}, "ground_state": {"method": "r²SCAN", "program": "our DFT code", "energy_above_hull_meV_per_atom": 12, "magnetic_order": "none"}, "notes_on_the_results": {"notes": ["At Sr and Pd, a coarser mesh of k-points may change the gradient by up to a quarter, or by 0.04 × 10²¹ V/m² where it is small."]}, "run_times": {"this_property": ["Our DFT code, r²SCAN single point with electric field gradients, 2 runs (8 atoms): 10 s (1,080 k-points) and 17 s (2,304 k-points) on 16 vCPUs (AMD EPYC)."]}}